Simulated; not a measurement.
{"formula": "ScP5", "space_group": "P2_1/m", "property": "Bader charges", "method": {"name": "r²SCAN, with Bader's analysis of the density", "program": "our DFT code", "known_error": "In our tests on over 100 crystals, our DFT code's and VASP's mean charges of an element differed by 0.01 e in the median, and by about 0.3 e at most, in perchlorates, where our DFT code's match a calculation with all the electrons."}, "notes": ["Sites are numbered by element in the order of the structure's list, and are given only where an element's atoms differ by 0.05 e or more.", "A Bader charge is not an oxidation state: in a salt it's usually smaller, and in an alloy it also counts how the atoms share the space.", "Our own script averages the atoms' charges, and gives any maximum of the density on a bond between two like atoms of a non-metal or metalloid to those atoms."], "caution": "The crystal's structure or ground state is in some doubt; see the notes after the results.", "structure": {"cell": {"a": 4.824, "b": 9.172, "c": 5.213, "beta": 103.18}, "sites": [["Sc", "2e", -0.0054, 0.25, 0.3465], ["P", "2e", 0.2624, 0.25, 0.8835], ["P", "4f", 0.2778, 0.5273, 0.4045], ["P", "4f", 0.3825, 0.5949, 0.04]], "relaxed_in": "r²SCAN", "starting_structure": "a calculated one, made by putting other elements into a structure from the Materials Project or the Crystallography Open Database and relaxing it with the learned potential PET-OMat"}, "values": {"mean_charges_e": {"Sc": 1.73, "P": -0.35}, "charges_of_unlike_sites_e": {"P1": -0.45, "P2": -0.44, "P3": -0.2}, "mean_basin_volumes_Å3": {"Sc": 11.6, "P": 20.1}}, "ground_state": {"method": "r²SCAN", "program": "our DFT code", "energy_above_hull_meV_per_atom": 44, "magnetic_order": "none"}, "notes_on_the_results": {"notes": ["The remaining notes are on the crystal's structure and ground state.", "In r²SCAN, a gap as narrow as this crystal's is often half the real one, or less."]}, "run_times": {"this_property": ["Our DFT code, r²SCAN single point with Bader charges (12 atoms, 168 k-points): 20 s on 4 vCPUs (AMD EPYC)."]}}